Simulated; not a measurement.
{"formula": "Ba4MnSn3O12", "space_group": "Im-3m", "property": "phonon spectrum", "method": {"name": "harmonic phonons by finite displacements in r²SCAN+U", "program": "The DFT code for the forces and phonopy 4.13 for the interpolation, with our own scripts for the force constants and sums", "known_error": "In our tests of r²SCAN on magnetic insulators, mostly with a U, the highest optical frequency at Γ, without any longitudinal shift, was typically 1% from the measured one and at worst 35% (17 crystals), and the entropy, which lacks the spins' part, up to 22% too low (4)."}, "notes": ["The force constants are from frozen waves at 3 distinct wavevectors, on a superlattice that is at least 14 Å across.", "The LO–TO splitting is from Born charges and ε∞ found by perturbation theory with PBEsol+U, on the crystal as relaxed in PBEsol+U, with a U of 3.9 eV on Mn, so the longitudinal modes and the highest frequency are less sure than the rest.", "The sums over the modes are given whether or not the crystal survives to each temperature, and leave out anharmonicity, thermal expansion and the spins' part.", "An instability between the calculated wavevectors could be missed, as could a weak one to a uniform strain.", "The Debye temperature is that of a Debye spectrum with the same mean frequency, and can lie far from the usual one, which rests on the sound waves.", "The dispersion's lines are in the reciprocal axes of the conventional cell, and run from Γ up to the wave that doubles the primitive cell. A point with * is interpolated, which is least sure for the lowest branches, and can make a real mode imaginary. At ζ = 0 the longitudinal modes have their shift for that direction.", "The values leave out spin–orbit coupling.", "The remaining notes are on the crystal's structure and ground state.", "In our tests on oxides, the gap in r²SCAN with a U missed measured ones by 0.5 eV on average, and was about as often too wide as too narrow.", "r²SCAN+U can choose the wrong magnetic order, or give one to a crystal that really has none."], "caution": "The crystal's structure or ground state is in some doubt; see the notes after the results.", "structure": {"cell": {"a": 8.154}, "sites": [["Ba", "8c", 0.25, 0.25, 0.25], ["Mn", "2a", 0, 0, 0], ["Sn", "6b", 0, 0.5, 0.5], ["O", "12d", 0.25, 0, 0.5], ["O", "12e", 0.2413, 0, 0]], "relaxed_in": "r²SCAN+U (U = 1.7 eV on Mn)", "starting_structure": "a calculated one from the Alexandria database"}, "values": {"has_imaginary_modes": false, "highest_frequency_cm-1": 766, "optical_frequencies_at_gamma_cm-1": [85, 98, 98, 98, 108, 108, 119, 119, 119, 147, 147, 147, 154, 154, 154, 168, 168, 168, 230, 230, 230, 238, 238, 238, 245, 245, 245, 256, 256, 256, 275, 275, 275, 304, 304, 304, 321, 321, 321, 369, 369, 369, 409, 409, 409, 446, 446, 468, 468, 468, 515, 641, 664, 664, 664, 746, 746], "frequencies_at_zone_boundary_cm-1": {"N": [84, 85, 86, 88, 97, 105, 111, 113, 118, 121, 126, 126, 147, 152, 170, 179, 180, 184, 185, 186, 189, 192, 194, 201, 217, 225, 237, 238, 241, 247, 270, 272, 276, 278, 282, 291, 299, 307, 307, 315, 331, 334, 337, 347, 400, 409, 411, 414, 422, 471, 471, 479, 499, 579, 605, 642, 664, 722, 752, 758], "H": [92, 92, 92, 109, 109, 109, 124, 124, 124, 128, 128, 128, 138, 138, 138, 142, 142, 142, 142, 154, 154, 232, 232, 232, 243, 243, 243, 255, 255, 255, 274, 274, 274, 285, 285, 285, 288, 288, 288, 308, 308, 308, 357, 357, 357, 433, 433, 433, 456, 456, 474, 474, 474, 619, 664, 664, 664, 676, 676, 766]}, "dispersion_cm-1": {"(ζ, 0, 0)": {"ζ = 0": [0, 0, 0, 85, 98, 98, 100, 108, 108, 119, 119, 119, 147, 147, 152, 154, 154, 154, 168, 168, 170, 230, 230, 231, 238, 238, 245, 245, 245, 256, 256, 256, 275, 275, 275, 304, 304, 304, 321, 321, 321, 349, 369, 369, 395, 409, 409, 409, 446, 446, 468, 468, 515, 522, 641, 664, 664, 714, 746, 746], "ζ = 1/2*": [72, 72, 89, 99, 99, 109, 110, 113, 118, 121, 121, 126, 140, 145, 145, 156, 156, 181, 181, 183, 192, 192, 201, 211, 240, 240, 240, 246, 246, 265, 265, 266, 269, 278, 278, 294, 297, 303, 303, 316, 325, 325, 356, 356, 383, 412, 424, 424, 434, 453, 471, 471, 501, 566, 636, 664, 664, 699, 731, 761], "ζ = 1": [92, 92, 92, 109, 109, 109, 124, 124, 124, 128, 128, 128, 138, 138, 138, 142, 142, 142, 142, 154, 154, 232, 232, 232, 243, 243, 243, 255, 255, 255, 274, 274, 274, 285, 285, 285, 288, 288, 288, 308, 308, 308, 357, 357, 357, 433, 433, 433, 456, 456, 474, 474, 474, 619, 664, 664, 664, 676, 676, 766]}, "(ζ, ζ, 0)": {"ζ = 0": [0, 0, 0, 85, 98, 98, 100, 108, 108, 119, 119, 119, 147, 147, 152, 154, 154, 154, 168, 168, 170, 230, 230, 231, 238, 238, 245, 245, 245, 256, 256, 256, 275, 275, 275, 304, 304, 304, 321, 321, 321, 349, 369, 369, 395, 409, 409, 409, 446, 446, 468, 468, 515, 522, 641, 664, 664, 714, 746, 746], "ζ = 1/4*": [51, 54, 88, 88, 97, 98, 103, 110, 111, 118, 119, 123, 147, 156, 157, 160, 164, 165, 173, 179, 187, 214, 217, 217, 227, 230, 237, 240, 243, 252, 259, 271, 277, 277, 279, 298, 298, 306, 315, 320, 326, 340, 355, 358, 401, 405, 410, 418, 424, 449, 469, 488, 509, 538, 641, 643, 664, 719, 747, 753], "ζ = 1/2": [84, 85, 86, 88, 97, 105, 111, 113, 118, 121, 126, 126, 147, 152, 170, 179, 180, 184, 185, 186, 189, 192, 194, 201, 217, 225, 237, 238, 241, 247, 270, 272, 276, 278, 282, 291, 299, 307, 307, 315, 331, 334, 337, 347, 400, 409, 411, 414, 422, 471, 471, 479, 499, 579, 605, 642, 664, 722, 752, 758]}, "(ζ, ζ, ζ)": {"ζ = 0": [0, 0, 0, 85, 98, 98, 100, 108, 108, 119, 119, 119, 147, 147, 152, 154, 154, 154, 168, 168, 170, 230, 230, 231, 238, 238, 245, 245, 245, 256, 256, 256, 275, 275, 275, 304, 304, 304, 321, 321, 321, 349, 369, 369, 395, 409, 409, 409, 446, 446, 468, 468, 515, 522, 641, 664, 664, 714, 746, 746], "ζ = 1/2*": [92, 92, 92, 97, 98, 98, 108, 108, 108, 117, 117, 117, 172, 172, 185, 185, 185, 185, 185, 185, 195, 196, 208, 208, 208, 224, 224, 224, 236, 236, 258, 258, 258, 296, 296, 296, 314, 314, 314, 314, 314, 341, 341, 341, 402, 415, 415, 415, 441, 441, 441, 499, 499, 601, 601, 601, 646, 756, 756, 756], "ζ = 1": [92, 92, 92, 109, 109, 109, 124, 124, 124, 128, 128, 128, 138, 138, 138, 142, 142, 142, 142, 154, 154, 232, 232, 232, 243, 243, 243, 255, 255, 255, 274, 274, 274, 285, 285, 285, 288, 288, 288, 308, 308, 308, 357, 357, 357, 433, 433, 433, 456, 456, 474, 474, 474, 619, 664, 664, 664, 676, 676, 766]}}, "density_of_states": {"bin_width_cm-1": 40, "percent_of_modes": [0, 2, 14, 9, 11, 9, 11, 11, 6, 1, 7, 4, 3, 0, 1, 2, 3, 1, 3, 1]}, "mean_frequency_cm-1": 296, "mean_frequency_by_element_cm-1": {"Ba": 117, "Mn": 288, "Sn": 218, "O": 376}, "debye_temperature_of_the_mean_frequency_K": 567, "widest_gap_cm-1": 11, "branch_groups": [{"branches": 57, "range_cm-1": [0, 665], "kinetic_energy_percent": {"O": 58, "Ba": 21, "Sn": 16}}, {"branches": 3, "range_cm-1": [676, 766], "kinetic_energy_percent": {"O": 96}}], "zero_point_energy_meV_per_atom": 55.0, "vibrational_free_energy_meV_per_atom": {"50 K": 55, "100 K": 53, "200 K": 42, "298 K": 22, "600 K": -77, "1000 K": -264}, "vibrational_entropy_J_per_K_mol_atoms": {"50 K": 1.4, "100 K": 5.9, "200 K": 15.4, "298 K": 23.0, "600 K": 38.6, "1000 K": 51.0}, "isochoric_heat_capacity_J_per_K_mol_atoms": {"50 K": 3.6, "100 K": 9.9, "200 K": 17.3, "298 K": 20.6, "600 K": 23.6, "1000 K": 24.4}, "isochoric_specific_heat_at_298_K_J_per_g_K": 0.357, "mean_on_site_force_constant_N_per_m": {"Ba": 125, "Mn": 301, "Sn": 404, "O": 161}, "rms_displacement_along_one_axis_at_298_K_Å": {"Ba": 0.07, "Mn": 0.056, "Sn": 0.05, "O": 0.083}, "rms_displacement_along_one_axis_at_0_K_Å": {"Ba": 0.034, "Mn": 0.035, "Sn": 0.028, "O": 0.059}}, "ground_state": {"method": "r²SCAN+U", "program": "dft", "energy_above_hull_meV_per_atom": 41, "magnetic_order": "ferromagnetic", "kind_of_order_is_decided_in_this_method": false}, "notes_on_the_results": {"notes": ["The optical frequencies at Γ are without the shift of the longitudinal modes, which takes none above the highest.", "The zone's boundary is listed only where a wave doubles the cell. The softest mode there has 83% of its kinetic energy on Ba, and moves the atoms mostly across the wavevector. Ba moves furthest.", "The forces are those of its calculated ferromagnetic order at 0 K.", "The remaining notes are on the crystal's structure and ground state.", "The magnetic order is undecided, since the lowest states are too close to rank with confidence. The spins lie 7.1 Å or more apart and hardly couple, so they would be paramagnetic at all but the lowest temperatures.", "The gap depends on the order: in r²SCAN+U and on the same k-points, another state, with opposed spins and no net moment, has a gap that is 0.14 eV wider."]}, "run_times": {"this_property": ["r²SCAN+U single point (20 atoms, 128 k-points, spin-polarised): 36 s on 4 vCPUs (AMD EPYC).", "r²SCAN+U single point, 19 runs (spin-polarised): from 29 s (20 atoms, 128 k-points) to 99 s (40 atoms, 4×4×4 k-mesh) on 16 vCPUs, summing to 19 min.", "PBEsol+U single point, 2 runs (20 atoms, spin-polarised): 13 s (32 k-points) and 24 s (6×6×6 k-mesh) on 4 vCPUs (AMD EPYC).", "PBEsol+U relaxation (20 atoms, 32 k-points, spin-polarised, 5 steps): 25 s on 4 vCPUs (AMD EPYC).", "PBEsol+U single point with band energies (20 atoms, 6×6×6 k-mesh, bands at 20 k-points, spin-polarised): 10 s on 16 vCPUs (AMD EPYC).", "PBEsol+U single point with band energies (20 atoms, 6×6×6 k-mesh, bands at 16 k-points, spin-polarised): 29 s on 4 vCPUs (AMD EPYC).", "PBEsol+U DFPT permittivity and Born charges with their ground state (20 atoms, 5×5×5 k-mesh, further k-points of its own for the field's response, spin-polarised): 37 s on 16 vCPUs (AMD EPYC).", "phonopy, phonon spectrum and thermal properties from given force constants (20 atoms): 2 s on 4 vCPUs (AMD EPYC).", "phonopy, phonon density of states from given force constants (20 atoms): 2 s on 4 vCPUs (AMD EPYC).", "phonopy, phonon dispersion from given force constants (20 atoms): 2 s on 4 vCPUs (AMD EPYC).", "Together these used 5.4 vCPU-hours."]}}